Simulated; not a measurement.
{"formula": "CsHg2VBr8", "space_group": "P-1", "property": "band gap", "method": {"name": "HSE06, without phonons or spin–orbit coupling, but for the values that name the coupling", "program": "dft", "known_error": "In our tests on 44 magnetic insulators of 3d metals, HSE06 missed the measured gap, mostly an edge of absorption, by 0.7 eV on average, and was usually too wide."}, "notes": ["Whether the gap is direct is judged in the zone of the magnetic cell, which is twice as large as the crystal's primitive cell and folds its bands.", "Excitations within a partly filled d shell can absorb light far below this gap.", "That is with the moments along c, and is only an estimate, since a magnet's band edges may be other states in the two methods.", "The remaining notes are on the crystal's structure and ground state.", "r²SCAN+rVV10 can choose the wrong magnetic order, or give one to a crystal that really has none."], "caution": "The crystal's structure or ground state is in some doubt; see the notes after the results.", "values": {"band_gap_eV": 2.55, "gap_type": "direct", "least_direct_gap_eV": 2.55, "band_gap_with_spin_orbit_eV": 2.54}, "structure": {"cell": {"a": 6.653, "b": 7.109, "c": 8.698, "alpha": 75.39, "beta": 81.51, "gamma": 86.65}, "sites": [["Cs", "1a", 0, 0, 0], ["Hg", "2i", 0.5039, 0.5326, 0.2278], ["V", "1g", 0, 0.5, 0.5], ["Br", "2i", 0.072, 0.5355, 0.773], ["Br", "2i", 0.1896, 0.8016, 0.3675], ["Br", "2i", 0.3271, 0.2872, 0.4767], ["Br", "2i", 0.5272, 0.7726, 0.9511]], "relaxed_in": "r²SCAN+rVV10", "starting_structure": "a calculated one from the Alexandria database"}, "ground_state": {"method": "r²SCAN+rVV10", "program": "dft", "energy_above_hull_meV_per_atom": 45, "band_gap_eV": 0.92, "band_gap_with_spin_orbit_eV": 0.92, "magnetic_order": "antiferromagnetic"}, "notes_on_the_results": {"notes": ["The gap with spin–orbit coupling is HSE06's, less the 0.01 eV that the coupling takes from the gap in r²SCAN+rVV10 on this structure.", "The remaining notes are on the crystal's structure and ground state.", "The crystal's relaxation moved far from the starting structure.", "The crystal's strongest bonds, judged by their lengths, formed layers before its relaxation, and now form a three-dimensional network."]}, "run_times": {"this_property": ["HSE06 single point with band energies (24 atoms, 12 k-points, bands at 6 k-points, spin-polarised): 2.7 min on 32 vCPUs (Intel Xeon)."]}}